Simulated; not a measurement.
{"formula": "Cu2Cl3", "space_group": "Cc", "property": "a calculation that gave no result", "of": {"calculation": "a fit to the energies of spin orders", "settings": {"transition": "Curie"}}, "method": {"name": "a fit to the energies of spin orders, for the crystal as relaxed in r²SCAN+U (U = 3 eV on Cu)", "program": "The DFT code for the ground state"}, "notes": ["The remaining notes are on the crystal's structure and ground state.", "In our tests on five chlorides and bromides, the gap in r²SCAN with a U was up to 1.5 eV too narrow.", "r²SCAN+U can choose the wrong magnetic order, or give one to a crystal that really has none."], "caution": "Some of these results are doubtful; see the notes after them.", "structure": {"cell": {"a": 6.285, "b": 11.275, "c": 6.438, "beta": 107.21}, "sites": [["Cu", "4a", 0, 0.0705, 0], ["Cu", "4a", 0.0592, 0.2761, 0.5045], ["Cl", "4a", 0.1536, 0.0848, 0.3637], ["Cl", "4a", 0.1503, 0.4139, 0.3057], ["Cl", "4a", 0.1755, 0.2383, 0.8656]], "relaxed_in": "r²SCAN+U (U = 3 eV on Cu)", "starting_structure": "a calculated one from the Alexandria database"}, "ground_state": {"method": "r²SCAN+U", "program": "dft", "energy_above_hull_meV_per_atom": 45, "magnetic_order": "ferromagnetic"}, "notes_on_the_results": {"notes": ["Those differ slightly, which adds to the error of any difference between the runs, and can by itself fail a check.", "The calculation in r²SCAN+U (U = 3 eV on Cu) gave no ordering temperature. The couplings were to be fitted to the energies of collinear orders. 13 runs were made, in cells of up to 20 atoms, of which 5 are left out, for moments that changed their sizes or directions. The k-meshes have 48 to 100 points. That leaves too few to fix the couplings, so there are no values. Spins that turn over or change size with their order don't follow a Heisenberg model.", "The remaining notes are on the crystal's structure and ground state.", "The crystal's relaxation moved far from the starting structure.", "Another structure of this formula, one built by analogy with a form of Ag₂Cl₃, in space group C2/c, lies 7 meV per atom below the crystal."]}, "run_times": {"this_calculation": ["r²SCAN+U single point (10 atoms, 100 k-points, spin-polarised): 6.9 min on 4 vCPUs (Intel Xeon).", "r²SCAN+U single point, 3 runs (spin-polarised): from 86 s (10 atoms, 100 k-points) to 3.9 min (20 atoms, 48 k-points) on 16 vCPUs, summing to 7.2 min.", "r²SCAN+U single point, 8 runs (spin-polarised): from 13 s (10 atoms, 100 k-points) to 64 s (20 atoms, 48 k-points) on 16 vCPUs, summing to 4.0 min.", "r²SCAN+U single point (10 atoms, 100 k-points, spin-polarised): 38 s on 4 vCPUs (Intel Xeon).", "Together these used 3.5 vCPU-hours."]}}